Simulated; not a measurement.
{"formula": "K2Ni(SO4)2·6H2O", "space_group": "P2_1/c", "property": "electric field gradients and quadrupole couplings", "method": {"name": "r²SCAN+U (U = 2.4 eV on Ni)", "program": "our DFT code", "known_error": "In our tests on 74 crystals, none a known magnet or with a U, 83 quadrupole couplings lay typically 10% from the measured ones, but small ones can be far off, and in four salts with nearly degenerate d orbitals Fe's Mössbauer splittings were mostly 1.6 to 3 times too large."}, "notes": ["The gradients are for atoms at rest. Vzz is the tensor's principal value of largest size. A coupling is the size of eQVzz/h, for the isotope's tabulated quadrupole moment Q (Stone, IAEA, INDC(NDS)-0833, 2021). A site's number counts its element's sites in the structure's order.", "The gradient at Ni is less sure than the known error says. In our repeats of gradients over 0.3 × 10²¹ V/m² that passed our other checks, our DFT code's and VASP's sizes differed by over a quarter at 17 of 48 sites of Ni and 12 of 44 of Ir, against 4% of all others.", "The gradients are those of the magnetic state, whose order, uneven filling of the orbitals or slight distortion can give a site a gradient or an asymmetry that the structure's symmetry forbids. Where it makes a site's atoms differ, the largest is given. An NQR line leaves out the hyperfine field of that order, which would split it.", "Our tests had no ²H. Where water or a CH₃, NH₃ or NH₄ group turns, a measured coupling is an average, and can be far smaller.", "The remaining notes are on the crystal's structure and ground state.", "In our tests on oxides of divalent Mn or Ni, the gap in r²SCAN with a U was mostly too narrow, by up to 1.8 eV.", "r²SCAN+U can choose the wrong magnetic order, or give one to a crystal that really has none."], "caution": "Some of these results are doubtful; see the notes after them.", "structure": {"cell": {"a": 6.13, "b": 12.103, "c": 8.922, "beta": 104.7}, "sites": [["K", "4e", 0.3448, 0.157, 0.6357], ["Ni", "2a", 0, 0, 0], ["H", "4e", 0.0012, 0.6893, 0.6398], ["H", "4e", 0.0728, 0.5992, 0.7691], ["H", "4e", 0.0886, 0.123, 0.2518], ["H", "4e", 0.3182, 0.0863, 0.2174], ["H", "4e", 0.3407, 0.5572, 0.4012], ["H", "4e", 0.3293, 0.6448, 0.5279], ["S", "4e", 0.2768, 0.633, 0.0874], ["O", "4e", 0.0351, 0.1144, 0.8317], ["O", "4e", 0.0536, 0.6713, 0.1047], ["O", "4e", 0.1645, 0.1118, 0.1687], ["O", "4e", 0.2497, 0.5714, 0.9411], ["O", "4e", 0.3016, 0.5664, 0.5005], ["O", "4e", 0.3845, 0.5593, 0.2185], ["O", "4e", 0.4268, 0.7298, 0.0895]], "relaxed_in": "r²SCAN+U (U = 2.4 eV on Ni)", "starting_structure": "a measured one from the Crystallography Open Database"}, "values": {"sites": {"K": {"Vzz_1e21_V_per_m2": 0.64, "asymmetry": 0.72, "Vzz_axis": "at 83° to its shortest bond (to O)", "isotope": "39K", "quadrupole_coupling_size_MHz": 0.929, "highest_NQR_line_MHz": 0.503}, "Ni": {"Vzz_1e21_V_per_m2": -3.4, "asymmetry": 0.24, "isotope": "61Ni", "quadrupole_coupling_size_MHz": 13.3, "highest_NQR_line_MHz": 6.72}, "H1": {"Vzz_1e21_V_per_m2": 3.33, "asymmetry": 0.1, "isotope": "2H", "quadrupole_coupling_size_MHz": 0.23, "highest_NQR_line_MHz": 0.178}, "H2": {"Vzz_1e21_V_per_m2": 3.04, "asymmetry": 0.11, "isotope": "2H", "quadrupole_coupling_size_MHz": 0.21, "highest_NQR_line_MHz": 0.163}, "H3": {"Vzz_1e21_V_per_m2": 3.46, "asymmetry": 0.11, "isotope": "2H", "quadrupole_coupling_size_MHz": 0.239, "highest_NQR_line_MHz": 0.185}, "H4": {"Vzz_1e21_V_per_m2": 3.34, "asymmetry": 0.11, "isotope": "2H", "quadrupole_coupling_size_MHz": 0.231, "highest_NQR_line_MHz": 0.179}, "H5": {"Vzz_1e21_V_per_m2": 3.36, "asymmetry": 0.13, "isotope": "2H", "quadrupole_coupling_size_MHz": 0.232, "highest_NQR_line_MHz": 0.182}, "H6": {"Vzz_1e21_V_per_m2": 3.2, "asymmetry": 0.13, "isotope": "2H", "quadrupole_coupling_size_MHz": 0.221, "highest_NQR_line_MHz": 0.173}, "S": {"Vzz_1e21_V_per_m2": -0.68, "asymmetry": 0.57, "isotope": "33S", "quadrupole_coupling_size_MHz": 1.15, "highest_NQR_line_MHz": 0.604}, "O1": {"Vzz_1e21_V_per_m2": -11.8, "asymmetry": 0.81, "isotope": "17O", "quadrupole_coupling_size_MHz": 7.3, "highest_NQR_line_MHz": 1.99}, "O2": {"Vzz_1e21_V_per_m2": 13.7, "asymmetry": 0.08, "isotope": "17O", "quadrupole_coupling_size_MHz": 8.46, "highest_NQR_line_MHz": 2.53}, "O3": {"Vzz_1e21_V_per_m2": -12.4, "asymmetry": 0.82, "isotope": "17O", "quadrupole_coupling_size_MHz": 7.7, "highest_NQR_line_MHz": 2.1}, "O4": {"Vzz_1e21_V_per_m2": 13.4, "asymmetry": 0.07, "isotope": "17O", "quadrupole_coupling_size_MHz": 8.29, "highest_NQR_line_MHz": 2.49}, "O5": {"Vzz_1e21_V_per_m2": -12.8, "asymmetry": 0.67, "isotope": "17O", "quadrupole_coupling_size_MHz": 7.95, "highest_NQR_line_MHz": 2.22}, "O6": {"Vzz_1e21_V_per_m2": 13.5, "asymmetry": 0.09, "isotope": "17O", "quadrupole_coupling_size_MHz": 8.35, "highest_NQR_line_MHz": 2.5}, "O7": {"Vzz_1e21_V_per_m2": 13.4, "asymmetry": 0.08, "isotope": "17O", "quadrupole_coupling_size_MHz": 8.27, "highest_NQR_line_MHz": 2.48}}}, "ground_state": {"method": "r²SCAN+U", "program": "our DFT code", "energy_above_hull_meV_per_atom": 0, "magnetic_order": "ferromagnetic", "kind_of_order_is_decided_in_this_method": false}, "notes_on_the_results": {"notes": ["Where the asymmetry is near 1, Vzz's sign and axis say little.", "The remaining notes are on the crystal's structure and ground state.", "The magnetic order is undecided, since the lowest states are too close to rank with confidence."]}, "run_times": {"this_property": ["Our DFT code, r²SCAN+U single point with electric field gradients (62 atoms, 72 k-points, spin-polarised): 2.3 min on 16 vCPUs (AMD EPYC)."]}}